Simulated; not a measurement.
{"formula": "CuAuBr4", "space_group": "C2/c", "property": "orbital make-up of the electronic states", "method": {"name": "r²SCAN+rVV10, with Löwdin's projections of the states", "program": "our DFT code", "known_error": "In our tests on 61 crystals, our DFT code and VASP agreed within 0.05 eV on a centre and 1 point on a share nine times in ten, but another choice of orbitals often changes a share by 10 to 60% of itself, and typically moves a centre by 0.1 eV, or by 0.3 for an early metal's d and 0.7 for a metal's p."}, "notes": ["Our DFT code projects the states on free atoms' orbitals, made orthogonal by Löwdin's method, and our own script averages over energy, so counts and shares are approximate.", "A shell's centre is the mean energy of the middle 80% of its filled states, over all its element's atoms, and its marks are the means around their 10% and 90% points. Its count includes its share of the bonds, so a formally empty shell has one too.", "Energies are from the valence-band top, and states are counted down to −12 eV, or −17 for Br 4p. A shell may have gaps between its marks, so its centre is a mean and needn't be a level. Weight in a distant band can pull a mark far out, and the centre too.", "The shares of the highest filled and the lowest empty state are means over any states that are degenerate with them. Those within 0.3 eV can differ, since a flatter band nearby can outweigh that state.", "The rest of the states lies in shells that aren't named, such as most elements' outer s, or in no orbital, as between the atoms. Most metals' empty p shells aren't projected on, so their neighbours' counts and shares take in part of that weight.", "These states are calculated without spin–orbit coupling, which would split Au 5d and Br 4p.", "The remaining notes are on the crystal's structure and ground state.", "r²SCAN binds monovalent Cu in halides too weakly against divalent Cu and the metal, by 0.3 to 0.5 eV for each Cu atom in our tests against measurement. So it makes the real CuCl, CuBr and CuI unstable, and halides with less Cu too stable.", "r²SCAN+rVV10 puts Cu's and Ag's filled d levels too high, so such a compound's gap is typically 1 to 2 eV too narrow, and can close."], "values": {"filled_shells": {"Cu 3d": {"electrons_per_atom": 9.7, "centre_eV": -1.02, "lower_mark_eV": -2.9, "upper_mark_eV": -0.1}, "Au 5d": {"electrons_per_atom": 9.3, "centre_eV": -4.39, "lower_mark_eV": -6.1, "upper_mark_eV": -2.3}, "Br 4p": {"electrons_per_atom": 5.3, "centre_eV": -2.94, "lower_mark_eV": -5.5, "upper_mark_eV": -0.8}}, "shares_within_0.3_eV_of_the_valence_band_top_percent": {"Cu 3d": 59, "Br 4p": 37, "Au 5d": 2, "the rest": 2}, "shares_within_0.3_eV_of_the_conduction_band_bottom_percent": {"Br 4p": 59, "Au 5d": 25, "Cu 3d": 12, "the rest": 4}, "shares_of_the_highest_filled_state_percent": {"Cu 3d": 58, "Br 4p": 39, "Au 5d": 1, "the rest": 2}, "shares_of_the_lowest_empty_state_percent": {"Br 4p": 54, "Au 5d": 23, "Cu 3d": 19, "the rest": 4}}, "structure": {"cell": {"a": 12.936, "b": 4.172, "c": 12.971, "beta": 109.7}, "sites": [["Cu", "4e", 0, 0.4366, 0.25], ["Au", "4a", 0, 0, 0], ["Br", "8f", 0.1171, 0.3377, 0.6546], ["Br", "8f", 0.125, 0.1194, 0.3967]], "relaxed_in": "r²SCAN+rVV10", "starting_structure": "a calculated one, made by putting other elements into a structure from the Materials Project or the Crystallography Open Database and relaxing it with the learned potential PET-OMat"}, "ground_state": {"method": "r²SCAN+rVV10", "program": "our DFT code", "energy_above_hull_meV_per_atom": 28, "magnetic_order": "none"}, "notes_on_the_results": {"notes": ["The remaining notes are on the crystal's structure and ground state.", "Another structure of this formula, one from Alexandria in space group C2/c too but with its atoms arranged differently, lies 13 meV per atom below the crystal."]}, "run_times": {"this_property": ["Our DFT code, r²SCAN+rVV10 single point with density of states (12 atoms, 9×9×9 k-mesh, 14×14×14 k-mesh for the density of states): 83 s on 16 vCPUs (AMD EPYC)."]}}